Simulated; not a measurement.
{"formula": "WMo2Se4S2", "space_group": "P3m1", "property": "Seebeck coefficient against doping and temperature", "of": {"carriers": "electrons"}, "method": {"name": "Boltzmann equation at a constant relaxation time, on HSE06's bands with spin–orbit coupling, as our own script fitted them to its levels and r²SCAN's", "program": "The DFT code and BoltzTraP2 26.3.1", "known_error": "In our tests on 16 doped crystals with gaps under 1 eV in r²SCAN, it missed 66 measured coefficients by 20 μV/K in the median, and nine in ten by under 70. Our checks add no k-points between the lines that a note describes, so a value can occasionally be off by several times what they show, above all where many bands cross near an edge, as in a supercell."}, "notes": ["Each mass is that of one parabolic band with as many electrons and the same conductivity or Seebeck coefficient.", "While one sign of carrier conducts, the coefficient depends on how the relaxation time changes with energy, and not on its length. The second set of values has scattering in proportion to the density of states, which in doped crystals missed measurements by more, nearly always falling short, and sometimes had the wrong sign.", "Doping only moves the Fermi level in the static crystal's bands, which is crude at 10²¹ per cm³. Phonon drag and polarons are left out, and whether the crystal can be so doped or so heated isn't calculated."], "caution": "Some of these results are doubtful; see the notes after them.", "structure": {"cell": {"a": 3.255, "c": 19.965}, "sites": [["W", "1a", 0, 0, 0], ["Mo", "1a", 0, 0, 0.3498], ["Mo", "1b", "1/3", "2/3", 0.6801], ["Se", "1a", 0, 0, 0.5962], ["Se", "1a", 0, 0, 0.7639], ["Se", "1b", "1/3", "2/3", 0.2659], ["Se", "1b", "1/3", "2/3", 0.4337], ["S", "1b", "1/3", "2/3", 0.0769], ["S", "1b", "1/3", "2/3", 0.9231]], "relaxed_in": "r²SCAN+rVV10", "starting_structure": "a calculated one from the Alexandria database"}, "values": {"net_doping_per_cm3": [1e+18, 1e+19, 1e+20, 1e+21], "seebeck_coefficient_microvolt_per_K": {"300 K": [-445, -249, -72, -39], "600 K": [-513, -315, -125, -66], "900 K": [-554, -362, -173, -89]}, "seebeck_coefficient_with_scattering_by_density_of_states_microvolt_per_K": {"300 K": [-416, -226, -63, 19], "600 K": [-493, -296, -106, 40], "900 K": [-526, -330, -133, 34]}, "seebeck_coefficient_by_axis_microvolt_per_K": {"a": {"300 K": [-445, -249, -72, -38], "600 K": [-513, -315, -125, -63], "900 K": [-553, -360, -170, -83]}, "c": {"300 K": [null, null, null, null], "600 K": [null, null, null, null], "900 K": [null, null, null, null]}}, "conductivity_over_relaxation_time_1e18_per_ohm_m_s": {"300 K": [0.076, 0.75, 6.8, 43], "600 K": [0.069, 0.69, 6.5, 41], "900 K": [0.065, 0.64, 6.0, 38]}, "conductivity_over_relaxation_time_by_axis_1e18_per_ohm_m_s": {"a": {"300 K": [0.11, 1.1, 10, 59], "600 K": [0.1, 1.0, 9.7, 58], "900 K": [0.096, 0.95, 8.9, 54]}, "c": {"300 K": [null, null, null, null], "600 K": [null, null, null, null], "900 K": [null, null, null, null]}}, "undoped_seebeck_coefficient_microvolt_per_K": {"600 K": -438, "900 K": -296}, "undoped_seebeck_coefficient_with_scattering_by_density_of_states_microvolt_per_K": {"600 K": -775, "900 K": -570}, "undoped_seebeck_coefficient_by_axis_microvolt_per_K": {"a": {"600 K": -487, "900 K": -323}, "c": {"600 K": 1117, "900 K": 664}}, "undoped_conductivity_over_relaxation_time_1e18_per_ohm_m_s": {"600 K": 0.00011, "900 K": 0.0076}, "undoped_conductivity_over_relaxation_time_by_axis_1e18_per_ohm_m_s": {"a": {"600 K": 0.00016, "900 K": 0.011}, "c": {"600 K": 1e-05, "900 K": 0.00061}}, "undoped_carriers_of_each_sign_per_cm3": {"600 K": 1200000000000000.0, "900 K": 8.4e+16}, "fermi_level_above_the_conduction_band_bottom_eV": {"300 K": [-0.07, -0.01, 0.1, 0.48], "600 K": [-0.2, -0.07, 0.09, 0.46], "900 K": [-0.34, -0.16, 0.06, 0.43]}, "conductivity_mass_in_electron_masses": {"300 K": [0.37, 0.38, 0.41, 0.66], "600 K": [0.41, 0.41, 0.44, 0.69], "900 K": [0.44, 0.44, 0.47, 0.73]}, "seebeck_mass_in_electron_masses": {"300 K": [0.68, 0.67, 0.53, 1.3], "600 K": [0.58, 0.57, 0.51, 1.1], "900 K": [0.56, 0.55, 0.54, 1.1]}, "highest_power_factor_over_relaxation_time_1e10_W_per_m_K2_s": {"300 K": 6.3, "600 K": 18, "900 K": 31}, "doping_at_that_power_factor_per_cm3": {"300 K": 1e+21, "600 K": 1e+21, "900 K": 1e+21}, "seebeck_coefficient_at_that_power_factor_microvolt_per_K": {"300 K": -39, "600 K": -66, "900 K": -89}, "with_a_coefficient_of_at_least_100_microvolt_per_K": {"highest_power_factor_over_relaxation_time_1e10_W_per_m_K2_s": {"300 K": 5.6, "600 K": 11, "900 K": 21}, "doping_at_that_power_factor_per_cm3": {"300 K": 3e+19, "600 K": 6e+19, "900 K": 4e+20}, "seebeck_coefficient_at_that_power_factor_microvolt_per_K": {"300 K": -165, "600 K": -167, "900 K": -100}}, "gap_of_these_bands_eV": 1.13}, "ground_state": {"method": "r²SCAN+rVV10", "program": "dft", "energy_above_hull_meV_per_atom": 21, "magnetic_order": "none"}, "notes_on_the_results": {"notes": ["The bands are r²SCAN's, corrected by a fit to HSE06's own levels at 35 k-points. Near the edges the fit misses a point that is left out of it by about 2 meV, on average.", "The bands have a gap of 1.13 eV, against a gap of 0.80 eV in r²SCAN with spin–orbit coupling.", "The sums count the calculated bands' states within 1.2 eV of the band edges, with BoltzTraP2's limit on the Fermi function's argument (fd._FD_XMAX) set to 60. For the second set, our script finds the mean squared velocity at each energy in bins of 0.005 meV, on up to eight randomly shifted k-meshes.", "BoltzTraP2 interpolated the bands from 295 k-points that symmetry leaves distinct, and misses further points near the edges by about 4 meV. The crystal's lattice planes lie up to 20.0 Å apart, so each k-point near a band edge was put on a line of 16 across the zone, at right angles to those planes. As a check, the sums were repeated with lines of half as many, and with a Fourier series that is smoother from one line to the next, each time with other random shifts. That changes the given tables of Seebeck coefficients and conductivities by 5% or less, with a coefficient's size taken as at least 86 μV/K and at most 500. Any that it changes by over 5%, or doesn't give, is null, as is an axis's coefficient wherever its conductivity is. So is any mass or power factor that rests on one, or itself changes by over 10%, or whose best doping isn't settled. The values along an axis are null wherever it conducts under 2% as well as the best, since the fit's errors of a few meV can exceed the bands' own dispersion along it.", "The undoped values hang on the gap, and the coefficient above all on the assumption that electrons and holes have the same relaxation time. At 600 and 900 K they hold only for a perfect crystal, since a real one's defects can outnumber so few carriers. At 300 K so few carriers cross the gap that they aren't given.", "The values without an axis are for grains of all orientations side by side. It can conduct under 5% as well along c as it does at best, so the coefficient there is of little use, and a few carriers of the other sign can set it.", "The highest power factor is sought among the dopings of 10¹⁷ to 10²¹ per cm³ that give the coefficient the carriers' own sign, and leave the Fermi level within 0.5 eV of the gap. At 300, 600 and 900 K it is still rising at one of those limits. At 300, 600 and 900 K its coefficient is under 100 μV/K in size, so the carriers' own conduction of heat would leave a poor thermoelectric.", "The remaining notes are on the crystal's structure and ground state.", "At its size, the gap in r²SCAN+rVV10 is typically 20 to 40% too narrow, by our tests, and can be under half the real one."]}, "run_times": {"this_property": ["r²SCAN single point, 2 runs (9 atoms): 11 s (98 k-points) and 17 s (288 k-points) on 4 vCPUs (AMD EPYC).", "r²SCAN single point with band energies, 2 runs (9 atoms, 144 k-points): 12 s (bands at 21 k-points) and 30 s (bands at 105 k-points) on 4 vCPUs (AMD EPYC).", "r²SCAN+SOC single point with band energies, 4 runs (9 atoms, 144 k-points): from 11 s (bands at 10 k-points) to 24 s (bands at 55 k-points) on 16 vCPUs, summing to 75 s.", "Gaussian-process model of a hybrid's correction to the bands, 3 runs: 1 to 2 s each on 4 vCPUs (Intel Xeon), summing to 4 s.", "HSE06+SOC single point with band energies, 2 runs (9 atoms, 25 k-points, light settings): 3.5 min (bands at 12 k-points) and 3.6 min (bands at 18 k-points) on 16 vCPUs (AMD EPYC).", "r²SCAN+SOC single point with band energies, 2 runs (9 atoms, 144 k-points, bands at 115 k-points): 2.0 to 2.2 min each on 16 vCPUs (Intel Xeon).", "BoltzTraP2, band interpolation and Boltzmann transport, 3 runs (9 atoms, 14 bands): from 26 s (155 irreducible k-points) to 59 s (295 irreducible k-points) on 4 vCPUs (AMD EPYC), summing to 2.3 min.", "Together these used 3.6 vCPU-hours."]}}